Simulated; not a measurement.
{"property": "binding of a point defect to a dislocation", "host": "AlAs", "host_structure": "zinc-blende", "dislocation": "perfect 60° dislocation", "burgers_vector": "1/2⟨110⟩, 4.02 Å long", "line": "⟨110⟩", "glide_plane": "{111}", "core": "As core", "form": "glide set, with a 5/7 ring and a single period (rings as seen along the line)", "defect": "As vacancy", "series": ["Substitutes for As, and its vacancy, at the perfect 60° dislocation (As core) in AlAs, by defect", "As vacancy at the dislocations of AlAs, by dislocation"], "definition": "The defect's energy in the perfect crystal less that at its best place found at the core, each over the same cell without it, so that a positive value means attraction. The defect is defined by the atoms added and removed, and may take any shape. The main value has the Fermi level at the middle of each method's own gap, and on each side the charge that HSE06 makes stable there, among those found. The cores' own bands keep their filling.", "cell": "A periodic cell of 576 atoms, 16.1 Å long along the line, has two straight dislocations of opposite sign. Each lies 20 Å from the nearest other, and the cell was strained to cancel its mean stress, except along the line. They were begun undissociated, and the cell is too small for widely split partials. The two cores are chemically unlike, and can carry opposite charges, which shifts each one's electrostatic potential. One dislocation takes the defect.", "method": "Plane-wave PAW DFT in our DFT code, at 0 K, with no vibrations or spin–orbit coupling. Every run has a cutoff of 330 eV (the middle of its fade, and below the program's default for many elements), with our DFT code's larger frozen core for As, and Gaussian smearing of 0.01 eV. r²SCAN relaxed the structures, at its own lattice. The values in HSE06 and a dielectric-dependent r²SCAN hybrid (12.1% exact exchange, which is 1/ε∞ in r²SCAN) are single points on those. Each supercell's energy follows our DFT code's search for lower electronic states, magnetic ones included. The reference is a perfect supercell of 576 atoms with the same length along the line. Forces are under 0.02 eV/Å, at the k-point (¼, ¼, ¼). Charged cells have Kumagai and Oba's correction, with r²SCAN's static permittivity (a mean of 10.3), and the two cells are aligned by the potential at the atoms farthest from the cores. A charge counts only where our own test finds its carriers bound to the defect, and not spread through the cell or along a core. A carrier that only a hybrid's own relaxation would trap is missed.", "search": "At the core the learned potential PET-MAD made 57 relaxations, from unlike sites and from random leaps. At each charge of the main search another learned potential relaxed 37 starts. In 184 more in all, a neighbour had filled the vacancy. DFT relaxed 45 structures: the lowest of those and some sites picked for their strain or bonding, and at other charges its own lowest and some with a bond opened, and some in or beside the form in which the clean core traps a pair of carriers. The perfect crystal was searched likewise, with 27 in DFT.", "known_errors": "This kind of calculation missed its small check against measurements. In Si, r²SCAN binds neutral O 44% and neutral B 90% more strongly than measured, and neutral Au 53% more weakly, though measurements average over sites. A weaker check of sites, mostly against images of nitride alloys, passed with 9 of 10: in eight cases in GaN, AlN and diamond (four from one experiment) r²SCAN puts the solute on the observed side of the core, as its size alone would, and in GaN it picks the dislocation that gathers more Al, but not the one that gathers more Mg. Binding energies in other hosts, and the charge levels, are unchecked. In 15 repeats, a cell with 1.8 times the atoms changed r²SCAN's binding by 0.025 eV (3%) on average, and by up to 0.08 eV (20%) for a charged dopant in GaAs. In 5, a longer line changed it by 0.016 eV (1%) on average. In 29 random cases, two searches from different seeds, one twice as wide and neither with exchanges of atoms, gave main values within 0.05 eV in 25. For a vacancy and an interstitial in SiC they differed by 0.6 and 0.7 eV (19 and 66%). In 6 cases the energy at some charge differed by over 0.1 eV, so the other charges and the levels are less sure. On 67 bindings in 14 semiconductors, r²SCAN in VASP differed by 0.024 eV (2%) on average, and at most by 0.18 eV (43%), for Cu in InP. That leaves out five in which VASP ended in another spin state, and those in which it gave no value. In 58 tests of r²SCAN, PBEsol and RPBE on small cells, these settings gave forces within 0.5% of those at 600 eV with the default cores.", "doubts": ["A charged defect's binding here includes the electrostatic potential of a charged line, which depends on the distance to the other core, and in a real crystal on its screening."], "charge": {"at_the_core": 1, "in_the_perfect_crystal": 1}, "binding_energy_eV": {"r²SCAN": 2.94, "HSE06": 2.96, "dielectric-dependent r²SCAN hybrid": 3.06}, "agreement": "All find attraction. They span 0.12 eV, or 4% of their mean size.", "by_charge": {"+3": {"r²SCAN at the core": "1 As + 1 Al at 1.78–2.53 Å from the defect's middle, 0.0 μB, but not stable while the clean core is neutral, so the core itself may hold these carriers", "r²SCAN in the perfect crystal": "4 Al at 3.05–3.06 Å from the defect's middle, 0.0 μB"}, "+2": {"r²SCAN at the core": "2 As + 1 Al at 1.86–2.73 Å from the defect's middle, 1.0 μB, but not stable while the clean core is neutral, so the core itself may hold these carriers", "r²SCAN in the perfect crystal": "4 Al at 2.73–2.76 Å from the defect's middle, 1.0 μB"}, "+1": {"r²SCAN at the core": "2 As + 1 Al at 1.75–2.71 Å from the defect's middle, 0.0 μB", "r²SCAN in the perfect crystal": "4 Al at 2.38–2.41 Å from the defect's middle, 0.0 μB", "binding_eV": {"r²SCAN": 2.94, "HSE06": 2.96}}, "0": {"r²SCAN at the core": "2 Al + 1 As at 1.95–2.44 Å from the defect's middle, 1.0 μB", "r²SCAN in the perfect crystal": "4 Al at 2.18–2.22 Å from the defect's middle, 1.0 μB", "binding_eV": {"r²SCAN": 2.97, "HSE06": 2.93}}, "−1": {"r²SCAN at the core": "2 Al + 1 As at 1.95–2.33 Å from the defect's middle, 0.0 μB", "r²SCAN in the perfect crystal": "4 Al at 2.09 Å from the defect's middle, 0.0 μB", "binding_eV": {"r²SCAN": 3.05, "HSE06": 2.94}}, "−2": {"r²SCAN at the core": "not calculated", "r²SCAN in the perfect crystal": "a central Al with 3 Al + 3 As at 2.66–2.94 Å, 1.0 μB, and metastable, as freeing carriers to a band gains 0.21 eV"}, "−3": {"r²SCAN at the core": "changes the other dislocation's bonds, probably by passing carriers to it", "r²SCAN in the perfect crystal": "1 Al + 3 As at 1.52–2.27 Å from the defect's middle, 0.0 μB, and metastable, as freeing carriers to a band gains 0.30 eV"}}, "charge_levels": {"about": "Transitions between the charges that count, in eV above the perfect crystal's valence edge, so with no shallow, hydrogen-like ones. HSE06 has only the charges that r²SCAN makes stable, or nearly so, in or near its gap, at the core or in the crystal. The core's are given only within the window in which the clean core stays neutral, as judged by the clean array's bands and by opening or forming a bond to trap two carriers, with like trials of one. Here it's narrowed by a deeper trap, which separate runs found by relaxing a guest's charged form without the guest.", "r²SCAN": {"crystal's_gap": 1.81, "in_the_perfect_crystal": {"+3/+1": 0.08, "+1/−1": 1.09}, "window": [0.59, 1.35], "at_the_core": {"+1/−1": 1.03}, "binding_eV_with_the_Fermi_level_at_the_window's_ends": [2.94, 3.05]}, "HSE06": {"crystal's_gap": 2.09, "in_the_perfect_crystal": {"+3/+1": 0.34, "+1/−1": 1.26}, "window": [0.83, 1.65], "at_the_core": {"+1/−1": 1.27}, "binding_eV_with_the_Fermi_level_at_the_window's_ends": [2.96, 2.94]}}, "by_place": {"about": "r²SCAN's binding at each unlike place that it relaxed, with the charge +1 there and in the perfect crystal. A vacancy that hopped has no volume here.", "columns": ["x from the core's middle (Å)", "y", "the clean site's volume (% over the crystal's)", "nearest atoms", "binding (eV)"], "rows": [[0.7, -0.2, 8.5, "2 As + 1 Al at 1.75–2.71 Å from the defect's middle", 2.94], [0.7, -0.2, null, "2 As + 1 Al at 1.76–2.70 Å from the defect's middle", 2.94], [0.7, -0.2, null, "1 As + 2 Al at 1.83–2.21 Å from the defect's middle", 2.85], [1.1, 0.0, null, "1 Al + 1 As at 1.97–2.35 Å from the defect's middle", 2.7], [0.7, -0.2, null, "1 As + 1 Al at 2.17–2.69 Å from the defect's middle", 2.62], [0.7, -0.2, 8.5, "1 As + 1 Al at 2.17–2.69 Å from the defect's middle", 2.62], [0.7, -0.2, null, "2 As + 2 Al at 1.85–2.59 Å from the defect's middle", 2.42], [0.7, -0.2, 8.5, "2 Al + 1 As at 1.94–2.53 Å from the defect's middle", 2.38], [0.7, -0.2, null, "2 Al + 1 As at 1.94–2.53 Å from the defect's middle", 2.38], [0.7, -0.2, null, "1 As + 1 Al at 2.08–2.65 Å from the defect's middle", 2.2], [-1.2, -0.3, -4.3, "3 Al + 1 As at 1.61–2.31 Å from the defect's middle", 1.9], [4.0, 0.0, -1.8, "3 Al at 2.13–2.37 Å from the defect's middle", 1.66], [-4.6, 0.0, -0.5, "2 Al at 2.11–2.27 Å from the defect's middle", 1.62], [10.3, 9.9, 0.0, "4 Al at 2.27–2.49 Å from the defect's middle", -0.01, "between the dislocations"]]}, "structures_in_r²SCAN": {"about": "Of the main states. Atoms are given in Å from the middle of the defect, with z along the line, and at the core y normal to {111}. The crystal's nearest neighbours are 2.46 Å apart.", "clean_core": {"period_ang": 4.02, "in_8.03_ang_of_line": {"rings_of_3_4_5_or_7_atoms": {"5": 2, "7": 6}, "atoms_without_their_four_usual_neighbours": {"As bonded to 2 Al and 1 As": 2, "As bonded to 3 Al and 1 As": 2}}, "shortest_and_longest_bonds_ang": {"Al–As": [2.38, 2.6], "As–As": [2.46, 2.46]}, "least_and_greatest_bond_angle_deg": [81, 135]}, "at_the_core": {"ang_from_the_core's_middle": 0.8, "side": "level with its middle", "clean_site's_Voronoi_volume_percent_over_the_crystal's": 8.5, "clean_site's_neighbours": {"Al": 2, "As": 1}, "electron's_potential_energy_at_the_clean_site_over_the_far_atoms'_eV": 0.28, "nearest_atoms": "2 As + 1 Al at 1.75–2.71 Å from the defect's middle", "ang_off_its_site": 0.74, "host_atoms_that_moved_over_0.3_bonds": 1, "moment_added_to_the_cell_muB": 0.0, "charge_correction_eV": 0.08, "atoms": ["As 0.15 -0.55 1.65", "Al 0.47 -2.36 -0.31", "As -1.79 -0.04 -2.03", "As -2.20 -0.08 1.89", "Al 2.37 1.00 -1.57", "Al -3.00 0.91 -0.20", "Al 2.01 0.90 2.38", "As 3.35 0.06 0.51", "As -1.72 -3.30 -0.32", "As 1.48 3.29 -1.75", "As -2.31 3.35 0.03", "Al 0.16 4.07 0.21", "Al -2.78 -2.47 1.71", "Al 0.51 -2.52 3.20", "As 1.78 -3.48 1.35", "Al -2.64 -2.29 -2.30", "As 1.54 -3.03 -2.52", "As 1.50 3.33 2.25"]}, "in_the_perfect_crystal": {"nearest_atoms": "4 Al at 2.38–2.41 Å from the defect's middle", "ang_off_its_site": 0.0, "host_atoms_that_moved_over_0.3_bonds": 0, "moment_added_to_the_cell_muB": 0.0, "charge_correction_eV": 0.08, "atoms": ["Al 0.00 -2.37 0.00", "Al 2.25 0.79 0.00", "Al -1.13 0.80 -1.97", "Al -1.13 0.80 1.97", "As 2.28 3.25 0.00", "As -2.30 -3.23 0.00", "As 1.15 -3.23 1.99", "As 3.43 -0.01 1.99", "As 1.15 -3.23 -1.99", "As 3.43 -0.01 -2.00", "As -1.14 3.25 -1.98", "As -3.44 -0.01 -1.98", "As -1.14 3.25 1.98", "As -3.45 -0.01 1.98", "As 0.01 -0.01 -3.99", "As 0.01 -0.01 3.99"]}}, "run_times": ["r²SCAN relaxation of the host alone in the dipole's cell, with a search for lower electronic states, in our DFT code (576 atoms): 31 s on one H100.", "a search of a defect's sites and shapes, with the learned potential PET-MAD, 2 runs (576 atoms): 192 to 380 s each on 16 vCPUs (AMD EPYC 9755, Intel Xeon).", "r²SCAN relaxation of the defect in the dipole's cell, with a search for lower electronic states, in our DFT code, 45 runs (575 atoms): 29 to 159 s each on one H100.", "relaxations with a learned potential, and not DFT, 23 runs (575 atoms): 4 to 12 s each on one shared H100.", "HSE06 single point of the defect in the dipole's cell, with a search for lower electronic states, in our DFT code, 5 runs (575 atoms): 48 to 62 s each on one H100.", "HSE06 single point of the host alone in the dipole's cell, with a search for lower electronic states, in our DFT code (576 atoms): 49 s on one H100.", "r²SCAN relaxation of carriers that the clean core traps, in the dipole's cell, with a search for lower electronic states, in our DFT code, 8 runs (576 atoms): 31 to 216 s each on one H100.", "r²SCAN relaxation of the host after the guest has left, in the dipole's cell, with a search for lower electronic states, in our DFT code (576 atoms): 41 s on one H100.", "HSE06 single point of carriers that the clean core traps, in the dipole's cell, with a search for lower electronic states, in our DFT code, 2 runs (576 atoms): 49 to 68 s each on one H100.", "dielectric-dependent r²SCAN hybrid single point of the defect in the dipole's cell, with a search for lower electronic states, in our DFT code (575 atoms): 72 s on one H100.", "dielectric-dependent r²SCAN hybrid single point of the host alone in the dipole's cell, with a search for lower electronic states, in our DFT code (576 atoms): 70 s on one H100.", "r²SCAN relaxation of the host alone in the perfect supercell, with a search for lower electronic states, in our DFT code (576 atoms): 24 s on one H100.", "r²SCAN relaxation of the defect in the perfect supercell, with a search for lower electronic states, in our DFT code, 27 runs (575 atoms): 25 to 90 s each on one H100.", "HSE06 single point of the defect in the perfect supercell, with a search for lower electronic states, in our DFT code, 7 runs (575 atoms): 46 to 59 s each on one H100.", "HSE06 single point of the host alone in the perfect supercell, with a search for lower electronic states, in our DFT code (576 atoms): 50 s on one H100.", "dielectric-dependent r²SCAN hybrid single point of the defect in the perfect supercell, with a search for lower electronic states, in our DFT code (575 atoms): 68 s on one H100.", "dielectric-dependent r²SCAN hybrid single point of the host alone in the perfect supercell, with a search for lower electronic states, in our DFT code (576 atoms): 72 s on one H100."]}